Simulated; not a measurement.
{"material": "amorphous Ti₀.₉Zr₀.₁O₂ on GaSb", "family": "amorphous insulators on silicon, germanium and other cubic channels", "design": {"channel": "GaSb", "host": "Ti", "guest": "Zr", "share": 0.1, "nitrogen": 0}, "what": "band alignment of amorphous Ti₀.₉Zr₀.₁O₂ and GaSb(001), as the mean of 10 stacks", "method": "A stack is periodic, with two abrupt interfaces on GaSb(001), and has no native oxide, interlayer or hydrogen. No fixed charge is added. Both of the channel's faces end in Ga. The insulator has just enough extra anions to take the electrons of the faces' cut bonds. The insulator was melted and quenched between the faces by the learned potential PET-MAD, with every mass set to 25 u, under restraints that keep the channel whole, its back bonds free of anions, the anions apart and the film unpolarised. Then r²SCAN relaxed it for up to about eight steps at one k-point, with the channel's inner planes held, and lined up the two sides by the potentials at their atoms. The insulator's edges are medians over 6 cells of the glass alone, which PET-MAD quenched and r²SCAN relaxed. They are from PBE0 with 1/ε∞ of exact exchange, in one snapshot of PET-MAD's zero-point and 300 K vibrations. The channel's edges are HSE06's at r²SCAN's lattice, with the valence edge raised as spin–orbit coupling raises r²SCAN's. The code is our DFT code, but for the channel's lattice and spin–orbit shift and the glass's ε∞, which are VASP's. VASP is version 6.6.1, in our patched build r9 for the channel, and our patched build r10 for the permittivity. Stacks and cells of the glass are tested by their structures, with limits of our own, and those that fail are left out of the means. A stack fails if no chain of bonds leads through its insulator, if it holds a molecule of N₂, or if it partly crystallised. A cell of the glass fails for either of the last two reasons, and also counts as partly crystallised if neighbouring cations' bond-order vectors q₆ overlap by over 0.5 on average. One with a bond between two anions is also run in r²SCAN on 2×2×2 k-points, and fails unless it has a gap of at least 0.5 eV there. Any that fail several tests are counted under only one. The method's own check against measurements was made without these tests. In 2 of the 6 cells of the glass that count, the conduction edge passes over a different number of empty levels in the snapshot than at rest, so its shift with the vibrations is partly a change of level. PET-MAD gives forces in two ways, as the gradient of its energy and by a quicker direct prediction, which needn't agree with it. The glass alone was quenched with the gradient. The stacks, and the glasses in the method's own check against measurements, were quenched with the direct forces. On average, the middles of the stacks' films are 93% as dense as the glass. The optical permittivity is from r²SCAN in VASP.", "check_against_measurements": {"summary": "This method failed its check, against internal photoemission from one group on 12 channels and photoemission from seven groups on silicon. Between channels, a change in the insulator's conduction edge over the channel's valence edge was 0.68 eV off (root mean square), where 0.5 was allowed and predicting no change gives 0.70. A change of insulator was 0.69 eV off for electrons, against 0.64, and 0.87 for holes, against 0.92. Without silica, both were about twice as far off as predicting no change. Against internal photoemission, the conduction edges of insulators other than silica lay 0.5 eV too low on silicon, on average, and 0.5 eV too high on germanium. Barriers for holes were 0.7 eV too high on average, and Al₂O₃'s and HfO₂'s on silicon 0.9 to 2.3 eV too high. Nine of the alloy channels weren't compared, SiGe among them. The channel's gap, which the barrier for electrons subtracts, is unchecked, as are the density, the permittivity and the bonds.", "properties": {}}, "caveats": ["The potential feels no long-range field, and it sets where the ions near the interface end up, and so the interface's dipole. Melting eight pairs again in r²SCAN moved their mean barriers by up to 0.7 eV, and the standard errors leave that out.", "A stack has a gap if r²SCAN gives it over 0.3 eV at its one k-point. The others are averaged in, and the mean is unsound if they are the majority.", "By our own rule, a cell is partly crystallised if its cations' strongest Bragg peak is over half a perfect crystal's. Glassy ones have 0.15 to 0.4 of it, and some lie between.", "The hybrid's gaps of these glasses can miss those of real films by about 2 eV either way. Silica's is 9.9 eV against a measured 8.9 (Afanas'ev and Stesmans, 2000)."], "percent_of_stacks_with_a_gap": 90.0, "channel_gap_ev": 0.516, "values": {"electron_barrier_ev": 0.649, "hole_barrier_ev": 3.431, "insulator_gap_ev": 4.596, "density_g_cm3": 3.494, "optical_permittivity": 4.691}, "standard_errors_of_sampling": {"electron_barrier_ev": 0.085, "hole_barrier_ev": 0.099, "insulator_gap_ev": 0.09, "density_g_cm3": 0.055, "optical_permittivity": 0.083}, "standard_deviation_between_stacks_ev": 0.217, "with_the_glass_edges_from": {"r2scan": {"electron_barrier_ev": -0.083, "hole_barrier_ev": 2.77}, "hse06": {"electron_barrier_ev": 0.464, "hole_barrier_ev": 3.412}, "dielectric_dependent_pbe0_at_rest": {"electron_barrier_ev": 0.697, "hole_barrier_ev": 3.579}}, "tests_of_the_structures": {"stacks": {"calculated": 10, "passed": 10}, "cells_of_the_glass": {"calculated": 6, "passed": 6}}, "definitions": "The barrier for holes is the channel's valence edge less the insulator's, and that for electrons is the insulator's conduction edge less the channel's. By our own rule, the glass's valence edge passes over one filled level for every 20 anions, which in oxides usually puts it 0.2 to 0.7 eV under the highest, and with nitrogen can put it further. Its conduction edge passes over up to as many empty levels that are spread over fewer than ten atoms.", "run_times": ["r²SCAN and HSE06 on the channel's crystal in our DFT code (8 atoms): 64 s on 16 vCPUs (AMD EPYC).", "melt and quench of the insulator on the channel with PET-MAD, 10 runs (256 atoms): 940 to 3,460 s each on 16 vCPUs (AMD EPYC, Intel Xeon).", "r²SCAN relaxation of the stack in our DFT code, 10 runs (256 atoms): 298 to 806 s each on 16 vCPUs (AMD EPYC, Intel Xeon).", "melt, quench and vibrations of the glass with PET-MAD, on its energy's gradient, 6 runs (102 atoms): 3,658 to 3,861 s each on 4 vCPUs (AMD EPYC).", "r²SCAN relaxation of the glass in our DFT code, 6 runs (102 atoms): 208 to 464 s each on 16 vCPUs (AMD EPYC, Intel Xeon).", "levels of the glass in our DFT code, once with HSE06 and twice with dielectric-dependent PBE0, 6 runs (102 atoms): 257 to 1,268 s each on 16 vCPUs (AMD EPYC, Intel Xeon)."]}